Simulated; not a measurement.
{"formula": "In2Se3", "space_group": "C2/m", "property": "refractive index and optical absorption", "method": {"name": "r²SCAN+rVV10 by independent particles, moved to HSE06's gap, without excitons, local fields, phonons or spin–orbit coupling", "program": "dft", "known_error": "In our tests on 54 crystals with direct gaps over 1.2 eV, it missed the refractive index measured below the gap by 3% on average, while Abbe numbers were about a quarter too high, and absorption near the edge was often only half the measured."}, "notes": ["The onsets share the error of HSE06's gap. In our tests on 150 semiconductors to which it gave 1 to 4 eV, HSE06 missed the measured gap by 0.3 eV on average, and was up to about 1 eV too narrow in ionic ones.", "Coordinates of k are in the reciprocal axes of the conventional cell."], "caution": "The crystal's structure or ground state is in some doubt; see the notes after the results.", "values": {"refractive_index_at_long_wavelengths": 3.03, "electronic_permittivity": 9.21, "refractive_index_at_589_nm": 3.39, "refractive_index_at_589_nm_by_polarisation": {"at 51° from a": 3.29, "along b": 3.36, "at 31° from c": 3.52}, "birefringence_at_long_wavelengths": 0.082, "birefringence_at_589_nm": 0.232, "abbe_number": null, "onset_of_direct_absorption_at_1_per_μm_eV": 1.21, "onset_above_band_gap_eV": 0.21, "onset_of_direct_absorption_at_10_per_μm_eV": 2.08, "direct_absorption_at_589_nm_per_μm": 10, "efficiency_of_an_ideal_solar_cell_0.5_μm_thick_by_direct_absorption_percent": 25.8}, "measured": ["Measured on In2Se3 (phase not stated): electronic permittivity 9.53."], "structure": {"cell": {"a": 6.817, "b": 11.848, "c": 6.868, "beta": 110.1}, "sites": [["In", "2a", 0, 0, 0], ["In", "2d", 0, 0.5, 0.5], ["In", "4g", 0, 0.347, 0], ["Se", "4i", 0.2486, 0, 0.7366], ["Se", "8j", 0.2447, 0.3376, 0.7663]], "relaxed_in": "r²SCAN+rVV10", "starting_structure": "a calculated one from the Alexandria database"}, "ground_state": {"method": "r²SCAN+rVV10", "program": "dft", "energy_above_hull_meV_per_atom": 22, "magnetic_order": "none"}, "notes_on_the_results": {"notes": ["Every transition is moved up by 0.34 eV, which makes the least direct gap 1.10 eV, as in HSE06. The band gap in HSE06 is 1.00 eV, and without phonons nothing is absorbed between the two.", "The transition across r²SCAN+rVV10's least direct gap, at a point near k = (0.64, 0.03, −0.53), is weak: its Kane energy 2|p|²/m is 0.17 eV, as a mean over polarisations. The first transition at that point whose mean Kane energy is 1 eV or more lies 1.91 eV higher.", "Some polarisation reaches 1 per μm at 1.11 eV, and at 1.40 eV all of them do, a spread of 0.29 eV. The first polarisation lies along b and the last at 8° from c, 90° apart.", "Up to 8 eV, the mean ε₂, smoothed by 0.1 eV, has a peak of 13 at 4.5 eV.", "Light of 589 nm lies above the direct gap, so the index there is the real part of a complex one, which we haven't tested and which can change fast with the wavelength. The mean index doesn't rise from 656 nm to 486, where it is 3.43 and 3.39, so it has no Abbe number.", "Sunlight (AM1.5G) offers 48.2 mA/cm² above the band gap of 1.00 eV, of which a film 500 nm thick on a mirror, with no reflection at its front, absorbs 39.7 by direct transitions. With only the radiative loss of a perfect absorber with that gap, a film's efficiency would be 25.8%.", "The remaining notes are on the crystal's structure and ground state.", "The crystal lies 22 meV per atom above another structure of this formula, one built by analogy with a form of In₂S₃, in space group I4_1/amd.", "Another structure of this formula, a measured one (COD 2106380) in space group P6_1, lies 17 meV per atom below the crystal.", "At its size, the gap in r²SCAN+rVV10 is typically 20 to 40% too narrow, by our tests, and can be under half the real one."]}, "run_times": {"this_property": ["HSE06 single point with band energies (10 atoms, 4×4×4 k-mesh, bands at 5 k-points): 28 s on 16 vCPUs (AMD EPYC).", "r²SCAN+rVV10 single point with independent-particle optics (10 atoms, 5×5×5 k-mesh, 122 bands, k·p interpolation between the k-points): 68 s on 4 vCPUs (AMD EPYC).", "r²SCAN+rVV10 single point with independent-particle optics (10 atoms, 5×5×5 k-mesh, 1 k-point for the optics, 16 empty bands): 28 s on 4 vCPUs (AMD EPYC).", "Together these used 14 vCPU-minutes."]}}